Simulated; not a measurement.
{"formula": "Ca3Ag5F12", "space_group": "P-62m", "property": "magnetic ground state among collinear orders", "method": {"name": "r²SCAN", "program": "dft", "known_error": "On oxides and halides that come out as metals without a U in our tests, it told rightly whether a magnet has a net moment or is an antiferromagnet in 25 of 44, and gave moments to 32 of 38 that have no magnetic order. Its competing phases and elements may have used any of our builds. Put on one zero, their energies agreed within 0.13 meV per atom in nine of ten, but about one magnetic run in fifty ended in another state."}, "notes": ["The moments are spins alone, and a site's is that within a sphere whose radius is about 0.4 of its atom's shortest bond.", "A label such as Ag1 counts that element's sites, in the structure's order.", "Without a U, r²SCAN can turn an insulating oxide or halide with moments into a metal.", "r²SCAN can give a metal moments that are too large, or that the real one lacks, and can choose the wrong order."], "caution": "Some of these results are doubtful; see the notes after them.", "structure": {"cell": {"a": 9.497, "c": 3.675}, "sites": [["Ag", "2c", "1/3", "2/3", 0], ["Ag", "3f", 0.2715, 0, 0], ["Ca", "3g", 0.6398, 0, 0.5], ["F", "3f", 0.5163, 0, 0], ["F", "3f", 0.8039, 0, 0], ["F", "6k", 0.1906, 0.4571, 0.5]], "relaxed_in": "r²SCAN", "starting_structure": "a calculated one from the Alexandria database"}, "values": {"magnetic_order": "ferromagnetic", "kind_of_order_is_decided_in_this_method": false, "net_moment_μB_per_formula_unit": 1.0, "magnetisation_T": 0.041, "site_moments_μB": {"Ag1": 0.05, "Ag2": 0.2, "F2": 0.07}, "spin_polarisation_at_fermi_level_percent": -85, "whole_band_gap_of_the_insulating_spin_eV": 2.58, "list_of_orders": [{"order": "spins opposed in all of the Ag2–Ag2 pairs at 3.68 Å and 2/3 at 6.06 Å", "energy_meV_per_magnetic_atom": -0.3}, {"order": "spins opposed in all of the Ag2–Ag2 pairs at 3.68 Å and none at 6.06 Å", "energy_meV_per_magnetic_atom": -0.2}, {"order": "parallel spins", "energy_meV_per_magnetic_atom": 0}, {"order": "no moments", "energy_meV_per_magnetic_atom": 23}]}, "ground_state": {"method": "r²SCAN", "program": "dft", "energy_above_hull_meV_per_atom": 91}, "notes_on_the_results": {"notes": ["By their coarse meshes of k-points, the list's energies can be several meV off.", "The polarisation is averaged over about 0.1 eV, and is negative since it favours the minority spin.", "The magnetic order is undecided, since the lowest states are too close to rank with confidence. One of them has opposed spins and no net moment, and the values are for another. The pairs that F bridges at over 140° are Ag–F–Ag at 4.47 Å (151°).", "No state is clearly lower than this one, of those found from nine collinear starts. The list's distances and energies, per magnetic atom, are from rougher runs with fewer k-points, on the structure relaxed from parallel spins. With the full k-points, and relaxed only where that promised a gain, the best other state lies 0.3 meV per magnetic atom lower. That is so slight that parallel spins are shown by convention. The atoms that count as magnetic here are 3/5 of the Ag.", "It is a half-metal, with its gap in the majority spin. The polarisation's average reaches an edge of that gap, so the polarisation isn't a half-metal's 100% in the other spin, and the crystal may only be near one."]}}